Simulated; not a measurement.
{"formula": "Zr8N7", "space_group": "C2/m", "property": "surface energy and work function", "of": {"face": "(1 1 0)", "termination": "half a plane of N, with 2 Zr at 0.71 Å beneath it as cut"}, "method": {"name": "r²SCAN on a slab", "program": "dft", "known_error": "In our r²SCAN tests, work functions were 0.2 eV too low on average and up to 0.7 (37 faces of 16 crystals), and five elements' mean surface energies within 21% of measurement; compounds' are untested."}, "notes": ["The surface stress is rough: in our test on one face of a metal, it went from 0.8 to 1.9 N/m with the mesh and the thickness.", "The cut leaves half of one plane on each side, and a face that ends in a whole plane can have very different values.", "The cut breaks 40.1 Zr–Zr (3.17 to 3.33 Å) and 20.1 Zr–N (2.29 to 2.31 Å) bonds per nm², for the two new faces together.", "The slab is bare and stoichiometric. A learned potential (PET-OMat) chose its cut and starting positions, from which r²SCAN relaxed it. A reconstruction may have been missed, and no other thickness was tried."], "values": {"surface_energy_J_per_m2": 2.22, "work_function_eV": 3.41, "tensile_surface_stress_averaged_over_directions_N_per_m": 0.8, "outer_atoms_move_out_from_slab_middle_A": {"N": -0.22}}, "structure": {"cell": {"a": 11.255, "b": 6.495, "c": 5.617, "beta": 109.68}, "sites": [["Zr", "4i", 0.1248, 0, 0.749], ["Zr", "4i", 0.3722, 0, 0.2579], ["Zr", "8j", 0.1273, 0.2441, 0.2563], ["N", "2a", 0, 0, 0], ["N", "4e", 0.25, 0.25, 0], ["N", "4h", 0, 0.2486, 0.5], ["N", "4i", 0.249, 0, 0.4987]], "relaxed_in": "r²SCAN", "starting_structure": "a calculated one from the Open Quantum Materials Database", "slab": {"atoms": 60, "thickness_A": 11.1, "surface_cell": {"a": 5.62, "b": 12.56, "gamma": 98.4}}}, "ground_state": {"method": "r²SCAN", "program": "dft", "energy_above_hull_meV_per_atom": 1, "magnetic_order": "none"}, "notes_on_the_results": {"notes": ["Another cut of this face gives 2.25 J/m², as the mean of its two sides."]}, "run_times": {"this_property": ["The learned potential PET-OMat, first guess at the structure, which DFT may not use (15 atoms): 12 s on 4 vCPUs (AMD EPYC).", "The learned potential PET-OMat, screening and relaxations of candidate slabs, 3 runs (at most 112 atoms): from 37 s (1 face) to 2.4 min (16 faces) on 16 vCPUs (Intel Xeon), summing to 3.9 min.", "r²SCAN relaxation in a fixed cell (45 atoms, 36 k-points, cell with vacuum, 6 steps): 5 s on one H100 GPU.", "r²SCAN relaxation in a fixed cell, 4 runs (cell with vacuum): from 43 s (30 atoms, 42 k-points, 5 steps) to 91 s (60 atoms, 21 k-points, 6 steps) on 16 vCPUs (AMD EPYC), summing to 4.8 min.", "r²SCAN single point (45 atoms, 81 k-points, cell with vacuum): 5.6 min on 4 vCPUs (Intel Xeon Platinum 8488C).", "r²SCAN single point, 8 runs: from 39 s (15 atoms, 1,080 k-points) to 1.7 min (30 atoms, 600 k-points) on 16 vCPUs (AMD EPYC), summing to 9.5 min.", "r²SCAN single point (15 atoms, 1,215 k-points): 4 s on one H100 GPU.", "Together these used 5.2 vCPU-hours and 9 s of an H100.", "These runs were for 5 cuts of its faces together."]}}